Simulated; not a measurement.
{"subject": "Diffusion of one Co adatom on one layer of pseudomorphic Co on Rh(111)", "series": ["Adatoms on one layer of pseudomorphic Co on Rh(111), in which the adatom changes", "Co adatoms on Rh(111), with a pseudomorphic cap beneath them, in which the cap changes"], "substrate": "The cell has Co₁₆Rh₄₈ and one adatom, in 10.69 × 10.69 Å at 60°, and is 22.1 Å high. It was cut from the fcc crystal (a = 3.780 Å in PBEsol), with close-packed rows along x, and its lowest 32 atoms are held. The added element's arrangement is a chosen model, begun on the sites that continue the metal's own stacking, and wasn't compared with others, such as mixed, clustered or misfitted ones. In PBEsol the slab's moments of over 0.3 μB are all parallel. The clean slab was relaxed in each semilocal method, also from one random shake, which found nothing lower by over 0.02 eV. The lowest site's slab was also relaxed without its adatom. That found nothing lower in PBEsol, r²SCAN+rVV10 and RPBE. No other reconstruction was tried, whatever the real face does.", "method": {"PBEsol": "Plane-wave PAW in the DFT code, with a cutoff of 420 eV (the middle of a smooth one), 3 × 3 k-points centred on Γ, Gaussian smearing of 0.15 eV extrapolated to zero, and a dipole correction. Spin is collinear, with a free moment. Each site and saddle is converged to 0.03 eV/Å on DFT's own forces, and each saddle's DFT curvature along its path is negative or nearly zero, unless a doubt says otherwise. Forces had an SCF tolerance of 1e-6 eV an atom, which is looser than the default. Each energy had the default, and the program's search for lower electronic states. In a magnetic slab that search keeps the order of the slab's moments.", "r²SCAN+rVV10": "Converged in the same way at its own lattice constant (+0.2%), with a cutoff of 510 eV. PBEsol's points didn't give its barriers, so it had a search of its own, from those paths.", "RPBE": "Converged in the same way at its own lattice constant (+1.9%), with a cutoff of 420 eV. Its points began at PBEsol's, and it had no search of its own for other sites or paths.", "search": "The learned potential PET-OMat-S v1.0.0, corrected to this case's 18 PBEsol points, proposed the structures. From 6 unlike places it found 2 sites and traced 2 paths between sites, and 4 exchanges with one surface atom, of which DFT followed the lowest if it came within about 0.6 eV of the hops. Every energy here is DFT's, but which sites a saddle joins, and the stability of each point in other directions, rest on that corrected potential.", "left_out": "The energies have no zero-point or thermal part, and no spin–orbit coupling. The cell is neutral, and the surface has no defects but those named."}, "known_errors": ["No measurement on a strained, capped, alloyed or partly covered metal was compared. Against 87 measured barriers on flat faces, mostly of metals, r²SCAN+rVV10's median error is 26% (0.08 eV), more often too high than too low, which misses our mark of 20%. Between cases that share an adatom or a substrate and differ by over 0.1 eV, it has the right order in 169 of 186 pairs, with a mean error of 47% of the mean difference. The measurements have errors too, and those of different laboratories sometimes differ severalfold. On the 67 that all three have, the median errors are 25% in r²SCAN+rVV10, 26% in PBEsol and 19% in RPBE.", "Against 26 measured adsorption energies of metal atoms, nearly all on metals, r²SCAN+rVV10's median error is 26% (0.53 eV; always guessing the measured median gives 15%), and it binds too strongly in 21. That misses our mark of 10%.", "A harder search from other starts, begun on another potential, was made for 24 random cases of this sort. It changed none of 31 barriers by over 0.03 eV, and 2 more had a value in only one of the searches. Rearranged structures are only met by chance, and it met one over 0.1 eV below the usual search's lowest in 1 of those cases. In one its lowest site was 1.6 eV (20%) higher.", "In 15 random cases on flat metals, two more layers with a finer k-mesh and more vacuum changed barriers by a mean of 0.01 eV (2% of their mean size) and at most 0.03 eV, and adsorption energies by a mean of 0.04 eV (1% or less of their mean size) and at most 0.14 eV. In 1 case the larger cell gave no barrier. In one more the two cells' lowest sites were unlike structures, 2.8 eV apart.", "In 11 random cases on flat metals, a wider cell changed barriers by a mean of 0.01 eV (3% of their mean size) and at most 0.07 eV, and adsorption energies by a mean of 0.04 eV (1% of their mean size) and at most 0.11 eV. In one more the two cells' lowest sites were unlike structures, 1.1 eV apart."], "meanings": "An adsorption energy is from the clean slab and the free atom, and is negative where the atom binds. A barrier for hopping is the highest saddle on the lowest route that was found from the adatom's lowest site to a copy of it, less that site's energy. A structure counts as rearranged, and not as a site, if an atom of the slab has left its place, or if the adatom lies over 2 Å below where it would touch the slab from above (by covalent radii). In an exchange the adatom takes a surface atom's place, and that atom becomes the adatom. Its barrier also counts from the lowest site.", "doubts": ["Some of these results are doubtful; see the notes after them."], "energies_eV": {"barrier for hopping, in the easiest direction": {"PBEsol": 0.117, "r²SCAN+rVV10": 0.14, "RPBE": 0.097}, "barrier for exchange with a surface atom": {"PBEsol": 0.452, "RPBE": 0.591}, "adsorption energy": {"PBEsol": -5.039, "r²SCAN+rVV10": -4.16, "RPBE": -3.725}}, "not_found": ["r²SCAN+rVV10 has no barrier for exchange with a surface atom, as its search was stopped before it had converged both the site and the saddle."], "agreement_between_methods": ["The barrier for hopping spans 0.043 eV among these 3 methods, or 36% of their mean size.", "The adsorption energy spans 1.314 eV among these 3 methods, or 31% of their mean size.", "Of the easiest hop and exchange, the easiest hop is lower in PBEsol and RPBE.", "They agree on the sign of each energy that more than one of them gives."], "rates_per_second": {"about": "At 25, 100, 250 and 400 °C, for crossing one copy of that saddle from the site that its barrier counts from, by transition-state theory with no tunnelling or recrossing. Every method takes PBEsol's prefactors, which treat the adatom alone, on a held slab, as a quantum harmonic oscillator. The prefactors haven't been checked against measurements, and an error of 0.1 eV in a barrier changes a rate 49-fold at 25 °C and 5.6-fold at 400 °C.", "hopping, in the easiest direction": {"prefactor": "2.9e12, 2.9e12, 2.9e12, 2.9e12 (from vibrations of 4.0, 4.0 and 6.4 THz at the site, and 5.6 and 6.5 THz across the saddle)", "note": "The barrier is under 3 kT from 250 °C in PBEsol and RPBE, and from 400 °C in r²SCAN+rVV10. The motion is then no longer by separate hops, and the rate is only a scale.", "PBEsol": "3.0e10, 7.6e10, 2.2e11, 3.8e11", "r²SCAN+rVV10": "1.2e10, 3.7e10, 1.3e11, 2.6e11", "RPBE": "6.6e10, 1.4e11, 3.4e11, 5.4e11", "fastest_over_slowest": "5.3, 3.8, 2.6, 2.1"}, "exchange with a surface atom": {"prefactor": "2.9e12, 2.9e12, 2.9e12, 2.9e12 (assumed to be that for hopping in the easiest direction, so these rates may be tenfold off or more)", "PBEsol": "6.6e4, 2.3e6, 1.3e8, 1.2e9", "RPBE": "3.0e2, 3.0e4, 5.8e6, 1.1e8", "fastest_over_slowest": "2.2e2, 75, 22, 11"}}, "routes_in_PBEsol": {"barrier for hopping, in the easiest direction": "Routes of this height span the whole plane. On the corrected potential one of them has 2 moves, of 1.5 and 1.5 Å, and advances by (-2.7, 0.0) Å.", "barrier for exchange with a surface atom": "On the corrected potential the Co atom that is pushed out ends 3.1 Å from where the adatom was."}, "sites_and_saddles_in_PBEsol": {"lowest site": {"place": "an hcp hollow (above an atom of the second layer)", "nearest_neighbours_A": "3 Co at 2.22", "height_over_the_clean_slab's_outermost_atom_A": 1.45, "most_displaced_atom_of_the_slab": "Co, by 0.16 Å", "adatom's_Bader_charge_e": 0.01, "adatom's_Hirshfeld_moment_muB_along_the_top_layer's": 2.15, "change_in_the_work_function_eV": -0.21, "atoms_around_the_adatom_A": "Co 0.00 0.00 0.00; Co -1.47 0.85 -1.43; Co 0.00 -1.70 -1.43; Co 1.47 0.85 -1.43; Co -2.67 -1.54 -1.43; Co 0.00 3.08 -1.43; Co 2.67 -1.54 -1.43; Rh 0.00 0.00 -3.41"}, "saddle of the hop": {"energy_over_the_lowest_site_eV": 0.117, "place": "0.2 Å from a bridge", "nearest_neighbours_A": "2 Co at 2.16, 1 Co at 2.46", "height_over_the_clean_slab's_outermost_atom_A": 1.42, "most_displaced_atom_of_the_slab": "Co, by 0.27 Å", "adatom's_Bader_charge_e": 0.0, "adatom's_Hirshfeld_moment_muB_along_the_top_layer's": 2.13, "change_in_the_work_function_eV": -0.21, "adatom's_rough_share_of_the_motion_along_the_path": 0.88, "atoms_around_the_adatom_A": "Co 0.00 0.00 0.00; Co 0.96 -1.30 -1.43; Co -0.65 1.48 -1.43; Co -1.77 -1.02 -1.36; Co 2.06 1.19 -1.36; Rh 0.82 0.47 -3.39; Co -3.19 1.26 -1.42; Co -0.50 -3.40 -1.42; Rh -0.50 -1.83 -3.42; Rh -1.84 0.48 -3.42; Co 0.82 3.59 -1.42; Co 3.52 -1.08 -1.42"}, "saddle of the exchange": {"energy_over_the_lowest_site_eV": 0.452, "nearest_neighbours_A": "3 Co at 2.15", "height_over_the_clean_slab's_outermost_atom_A": 0.67, "most_displaced_atom_of_the_slab": "Co, by 0.52 Å", "adatom's_Bader_charge_e": 0.08, "adatom's_Hirshfeld_moment_muB_along_the_top_layer's": 1.93, "change_in_the_work_function_eV": 0.1, "adatom's_rough_share_of_the_motion_along_the_path": 0.75, "atoms_around_the_adatom_A": "Co 0.00 0.00 0.00; Co -1.78 -1.03 -0.62; Co 1.78 -1.03 -0.62; Co 0.00 2.06 -0.62; Rh 1.32 0.76 -2.56; Rh 0.00 -1.53 -2.56; Rh -1.32 0.76 -2.56; Co -2.69 1.56 -0.63; Co 0.00 -3.11 -0.63; Co 2.69 1.56 -0.63; Rh 2.70 -1.56 -2.73; Rh 0.00 3.12 -2.73; Rh -2.70 -1.56 -2.73"}, "other site 1": {"energy_over_the_lowest_site_eV": 0.081, "place": "an fcc hollow (above no atom of the second layer)", "nearest_neighbours_A": "3 Co at 2.21", "height_over_the_clean_slab's_outermost_atom_A": 1.43, "most_displaced_atom_of_the_slab": "Co, by 0.16 Å", "adatom's_Bader_charge_e": 0.01, "adatom's_Hirshfeld_moment_muB_along_the_top_layer's": 2.05, "change_in_the_work_function_eV": -0.19, "atoms_around_the_adatom_A": "Co 0.00 0.00 0.00; Co 1.47 -0.85 -1.41; Co -0.01 1.70 -1.41; Co -1.48 -0.85 -1.41; Co 0.00 -3.07 -1.41; Co 2.66 1.54 -1.41; Co -2.66 1.54 -1.41; Rh 1.33 0.77 -3.41; Rh 0.00 -1.54 -3.41; Rh -1.33 0.77 -3.41"}}, "in_the_other_searches": {"r²SCAN+rVV10": {"lowest site": {"place": "a bridge", "nearest_neighbours_A": "1 Co at 2.20, 1 Co at 2.21, 1 Co at 2.48, 1 Co at 2.53", "size_of_the_adatom's_moment_muB": 2.27}, "saddle of the easiest hop": {"place": "0.2 Å from an fcc hollow (above no atom of the second layer)", "nearest_neighbours_A": "1 Co at 2.19, 1 Co at 2.27, 1 Co at 2.30", "size_of_the_adatom's_moment_muB": 2.24}}}, "clean_surface": {"work_function_eV": {"PBEsol": 4.93, "r²SCAN+rVV10": 4.7, "RPBE": 4.53}, "top_layer's_d_band_centre_from_the_Fermi_level_eV": {"PBEsol": {"Co": -1.33}}, "largest_Hirshfeld_moment_of_an_atom_muB": {"PBEsol": 1.87, "r²SCAN+rVV10": 2.09, "RPBE": 1.96}}, "free_atom": {"moment_muB": {"PBEsol": 3.0, "r²SCAN+rVV10": 3.0, "RPBE": 3.0}}, "notes_on_the_results": {"doubts": ["The search in r²SCAN+rVV10 ended with a site or path that DFT hadn't converged and that might change a barrier.", "In r²SCAN+rVV10 the routes are those of an earlier round of the search. The last round's corrected potential lost one of them, or put its site or top at a point that DFT hadn't converged, within 0.1 eV."]}, "run_times": ["r²SCAN+rVV10 relaxation of a bulk metal in the DFT code (1 atoms): 9 s on 8 vCPUs (AMD EPYC).", "r²SCAN+rVV10 relaxation of a clean slab (64 atoms): 2,576 s on 16 vCPUs (AMD EPYC).", "PBEsol relaxation of a bulk metal in the DFT code (1 atoms): 8 s on 8 vCPUs (AMD EPYC).", "PBEsol relaxation of a clean slab, 2 runs (64 atoms): 68 to 389 s each on 16 vCPUs (AMD EPYC).", "search for sites and paths on the learned potential PET-OMat-S v1.0.0 (65 atoms): 204 s on 8 vCPUs (AMD EPYC).", "PBEsol single points that steer the search in the DFT code, 5 runs (65 atoms): 361 to 858 s each on 16 vCPUs (AMD EPYC, Intel Xeon, Intel Xeon 6975P-C).", "search for sites and paths on the learned potential PET-OMat-S v1.0.0, corrected to the DFT points so far, 11 runs (65 atoms): 130 to 827 s each on 8 vCPUs (AMD EPYC, Intel Xeon).", "PBEsol points that settle a minimum, and its search for lower states, in the DFT code, 2 runs (65 atoms): 574 to 702 s each on 16 vCPUs (AMD EPYC 9755, Intel Xeon).", "PBEsol points that settle a saddle, and its search for lower states, in the DFT code, 2 runs (65 atoms): 316 to 398 s each on 16 vCPUs (AMD EPYC).", "PBEsol single point of a clean slab, with the search for lower states, in the DFT code (64 atoms): 314 s on 16 vCPUs (AMD EPYC).", "PBEsol states of a free atom in the DFT code (1 atoms): 26 s on 8 vCPUs (AMD EPYC).", "PBEsol single points for the adatom's vibrations in the DFT code, 2 runs (65 atoms): 395 to 501 s each on 16 vCPUs (Intel Xeon, Intel Xeon 6975P-C).", "r²SCAN+rVV10 single point of a clean slab, with the search for lower states, in the DFT code (64 atoms): 1,077 s on 16 vCPUs (AMD EPYC).", "r²SCAN+rVV10 states of a free atom in the DFT code (1 atoms): 152 s on 8 vCPUs (AMD EPYC).", "r²SCAN+rVV10 points that settle a minimum, and its search for lower states, in the DFT code, 5 runs (65 atoms): 1,495 to 4,481 s each on 16 vCPUs (AMD EPYC, AMD EPYC 9755, Intel Xeon, Intel Xeon 6975P-C).", "r²SCAN+rVV10 points that settle a saddle, and its search for lower states, in the DFT code, 18 runs (65 atoms): 1,743 to 22,158 s each on 16 vCPUs (AMD EPYC, AMD EPYC 9755, Intel Xeon, Intel Xeon 6975P-C, Intel Xeon Platinum 8259CL, Intel Xeon Platinum 8488C).", "r²SCAN+rVV10 single points that steer the search in the DFT code, 10 runs (65 atoms): 820 to 2,508 s each on 16 vCPUs (AMD EPYC, AMD EPYC 9755, Intel Xeon, Intel Xeon 6975P-C).", "r²SCAN+rVV10 points that settle a saddle, and its search for lower states, in the DFT code (65 atoms): 7,393 s on 32 vCPUs (Intel Xeon).", "r²SCAN+rVV10 points that settle a saddle, and its search for lower states, in the DFT code (65 atoms): 431 s on one H100.", "RPBE relaxation of a bulk metal in the DFT code (1 atoms): 8 s on 8 vCPUs (AMD EPYC).", "RPBE relaxation of a clean slab, 2 runs (64 atoms): 121 to 280 s each on 16 vCPUs (AMD EPYC, Intel Xeon).", "RPBE single point of a clean slab, with the search for lower states, in the DFT code (64 atoms): 278 s on 16 vCPUs (AMD EPYC).", "RPBE states of a free atom in the DFT code (1 atoms): 30 s on 8 vCPUs (AMD EPYC).", "RPBE points that settle a minimum, and its search for lower states, in the DFT code, 2 runs (65 atoms): 522 to 556 s each on 16 vCPUs (Intel Xeon).", "RPBE points that settle a saddle, and its search for lower states, in the DFT code, 2 runs (65 atoms): 423 to 560 s each on 16 vCPUs (AMD EPYC, Intel Xeon 6975P-C).", "PBEsol relaxation of a clean slab (64 atoms): 11 s on one H100.", "PBEsol single point of a clean slab, with the search for lower states, in the DFT code (64 atoms): 19 s on one H100.", "r²SCAN+rVV10 relaxation of a clean slab (64 atoms): 42 s on one H100.", "r²SCAN+rVV10 single point of a clean slab, with the search for lower states, in the DFT code (64 atoms): 88 s on one H100.", "RPBE relaxation of a clean slab (64 atoms): 14 s on one H100.", "RPBE single point of a clean slab, with the search for lower states, in the DFT code (64 atoms): 18 s on one H100."]}